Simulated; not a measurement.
{"formula": "CdGa4P4S", "space_group": "R3m", "property": "point defect", "of": {"defect": "F on S's site"}, "method": {"name": "HSE06 supercell at one k-point, with the atoms held where r²SCAN left them after a search in PBEsol, and corrected for its size", "program": "VASP 6.6.1, with our DFT code for the band gap and the permittivities, and pydefect 0.10.1 for the correction", "known_error": "Twenty donors' levels were 0.13 eV from measured ones on average, but the eight deeper than 0.1 eV were 0.3 off and the worst 1.2."}, "notes": ["Charges from +1 to −1 were calculated, in a supercell of 70 atoms whose images lie 10.3 Å apart. There, at one mean-value k-point, away from Γ, VASP relaxed eleven defect structures with PBEsol, and then, with r²SCAN, the best at each charge that the defect held. A relaxation stops, often at its first step in the second functional, once it is predicted to gain under 4 meV more in the first or 8 meV in the second, and that gain is counted. One that runs out of steps may have up to 50 meV left. The size correction (after Kumagai and Oba) uses a static permittivity of 11.1 to 11.2 by axis.", "Only the nearest neighbours are listed, so longer bonds may be left out.", "The remaining notes are on the crystal's structure and ground state.", "The gap in r²SCAN is typically 20 to 30% too narrow, by our tests."], "structure": {"cell": {"a": 3.885, "c": 48.454}, "sites": [["Cd", "3a", 0, 0, 0], ["Ga", "3a", 0, 0, 0.1969], ["Ga", "3a", 0, 0, 0.4007], ["Ga", "3a", 0, 0, 0.5947], ["Ga", "3a", 0, 0, 0.7988], ["P", "3a", 0, 0, 0.0516], ["P", "3a", 0, 0, 0.2459], ["P", "3a", 0, 0, 0.4497], ["P", "3a", 0, 0, 0.8478], ["S", "3a", 0, 0, 0.6421]], "relaxed_in": "r²SCAN", "starting_structure": "a calculated one, made by putting other elements into a structure from the Materials Project or the Crystallography Open Database and relaxing it with the learned potential PET-OMat"}, "values": {"host_band_gap_eV": 2.36, "stable_charges": [1, -1], "further_charges_may_be_stable": true, "transition_levels": [{"charges": "+1/-1", "above_valence_band_eV": 1.32, "below_conduction_band_eV": 1.04}]}, "ground_state": {"method": "r²SCAN", "program": "our DFT code", "energy_above_hull_meV_per_atom": 21, "magnetic_order": "none"}, "notes_on_the_results": {"notes": ["VASP then ran HSE06 on three of the defect's structures and on the perfect cell, with the atoms held. Those are the states that were stable in r²SCAN or might become so, and the hybrid hasn't tested any other charge. The valence-band top is the perfect cell's highest level, moved by r²SCAN's step from its k-point to the true top, and the gap of 2.4 eV is HSE06's by our DFT code.", "As the Fermi level rises through the gap, the defect's charge goes from +1 to −1. (+1/−1) lies 1.32 eV above the valence-band top and 1.04 eV below the conduction-band bottom. It takes more than one electron at once, but there the charge 0 lies 0.08 eV higher, so near that a negative U isn't shown.", "Counting from the valence-band top, the study from r²SCAN's energies, in the same gap, has (+1/−1) at 1.20 eV.", "At a charge of +1, it has 1 Ga at 1.98 Å and 3 Cd at 2.67 Å, where S had 1 Ga at 2.30 Å and 3 Cd at 2.54 Å, and lies 0.3 Å off the site. At a charge of −1, it has 1 Ga at 1.84 Å and 3 Cd at 2.58 to 2.64 Å, where S had 1 Ga at 2.30 Å and 3 Cd at 2.54 Å, and lies 0.8 Å off the site."]}, "run_times": {"this_property": ["Our DFT code, r²SCAN single point (10 atoms, 49 k-points): 6 s on 4 vCPUs (Intel Xeon Platinum 8375C).", "Our DFT code, HSE06 single point with band energies (10 atoms, 49 k-points, bands at 1 k-point): 39 s on 16 vCPUs (AMD EPYC).", "Our DFT code, r²SCAN single point with band energies (10 atoms, 121 k-points, bands at 4 k-points): 23 s on 4 vCPUs (Intel Xeon Platinum 8259CL).", "Our DFT code, r²SCAN DFPT Γ-point phonons, permittivity and Born charges with their ground state (10 atoms, 100 k-points, 675-point k-mesh for the density and further k-points of its own for the field's response): 76 s on 16 vCPUs (Intel Xeon).", "pydefect, finite-size charge corrections, 12 runs: 2 to 3 s each on 4 vCPUs (AMD EPYC), summing to 33 s.", "Its runs, timed or not, include those on the perfect crystal, and the semilocal search for the defect's structures."]}}